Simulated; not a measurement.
{"formula": "HgGeSe", "space_group": "P3m1", "property": "Seebeck coefficient against doping and temperature", "of": {"carriers": "electrons"}, "method": {"name": "Boltzmann equation at a constant relaxation time, on HSE06's bands with spin–orbit coupling, as our own script fitted them to its levels and r²SCAN's", "program": "The DFT code and BoltzTraP2 26.3.1", "known_error": "In our tests on five undoped semimetals at 300 K, it had the wrong sign in two, and missed the measured coefficients by 8 to 79 μV/K, while it gave another, Fe₂VAl, a false gap of about 1 eV. In later tests with the DFT code on ScAs and WSi₂, whose bands overlap by over 1 eV, it had the right signs, and missed their small coefficients by up to 7 μV/K. In our tests on 16 doped crystals with gaps under 1 eV in r²SCAN, it missed 66 measured coefficients by 20 μV/K in the median, and nine in ten by under 70."}, "notes": ["BoltzTraP2 interpolated the bands from 558 k-points that symmetry leaves distinct, and misses further points near the edges by about 1 meV.", "The undoped values hang on the gap, and the coefficient above all on the assumption that electrons and holes have the same relaxation time.", "Each mass is that of one parabolic band with as many electrons and the same conductivity or Seebeck coefficient. Those are of the electrons alone, and count the undoped crystal's own among them.", "The values without an axis are for grains of all orientations side by side.", "While one sign of carrier conducts, the coefficient depends on how the relaxation time changes with energy, and not on its length. The second set of values has scattering in proportion to the density of states, which in doped crystals missed measurements by more, nearly always falling short, and sometimes had the wrong sign.", "Doping only moves the Fermi level in the static crystal's bands, which is crude at 10²¹ per cm³. Phonon drag and polarons are left out, and whether the crystal can be so doped or so heated isn't calculated.", "The remaining notes are on the crystal's structure and ground state.", "With spin–orbit coupling a gap in r²SCAN+rVV10 is usually too narrow, so it needn't be nearer the real one than the gap without."], "caution": "The crystal's structure or ground state is in some doubt; see the notes after the results.", "structure": {"cell": {"a": 3.623, "c": 7.21}, "sites": [["Hg", "1a", 0, 0, 0], ["Ge", "1b", "1/3", "2/3", 0.3781], ["Se", "1c", "2/3", "1/3", 0.5767]], "relaxed_in": "r²SCAN+rVV10", "starting_structure": "a calculated one from the Alexandria database"}, "values": {"net_doping_per_cm3": [1e+18, 1e+19, 1e+20, 1e+21], "seebeck_coefficient_microvolt_per_K": {"300 K": [-363, -244, -86, -27], "600 K": [-73, -208, -149, -54], "900 K": [-58, -106, -183, -79]}, "seebeck_coefficient_with_scattering_by_density_of_states_microvolt_per_K": {"300 K": [-327, -200, -58, 5], "600 K": [-76, -178, -107, 2], "900 K": [-54, -89, -130, -9]}, "seebeck_coefficient_by_axis_microvolt_per_K": {"a": {"300 K": [-422, -244, -86, -25], "600 K": [-302, -294, -149, -50], "900 K": [-250, -257, -193, -74]}, "c": {"300 K": [-224, -243, -87, -32], "600 K": [150, -45, -149, -63], "900 K": [126, 79, -158, -92]}}, "conductivity_over_relaxation_time_1e18_per_ohm_m_s": {"300 K": [0.15, 1.3, 13, 100], "600 K": [1.3, 1.9, 13, 100], "900 K": [4.3, 4.5, 13, 99]}, "conductivity_over_relaxation_time_by_axis_1e18_per_ohm_m_s": {"a": {"300 K": [0.16, 1.5, 14, 110], "600 K": [0.99, 1.8, 14, 110], "900 K": [3.1, 3.7, 14, 100]}, "c": {"300 K": [0.14, 1.0, 9.9, 89], "600 K": [2.0, 1.9, 9.8, 88], "900 K": [6.5, 6.1, 10, 86]}}, "undoped_seebeck_coefficient_microvolt_per_K": {"300 K": -53, "600 K": -49, "900 K": -52}, "undoped_seebeck_coefficient_with_scattering_by_density_of_states_microvolt_per_K": {"300 K": -76, "600 K": -57, "900 K": -50}, "undoped_seebeck_coefficient_by_axis_microvolt_per_K": {"a": {"300 K": -438, "600 K": -298, "900 K": -249}, "c": {"300 K": 263, "600 K": 169, "900 K": 131}}, "undoped_conductivity_over_relaxation_time_1e18_per_ohm_m_s": {"300 K": 0.077, "600 K": 1.3, "900 K": 4.2}, "undoped_conductivity_over_relaxation_time_by_axis_1e18_per_ohm_m_s": {"a": {"300 K": 0.052, "600 K": 0.93, "900 K": 3.1}, "c": {"300 K": 0.13, "600 K": 2.1, "900 K": 6.6}}, "undoped_carriers_of_each_sign_per_cm3": {"300 K": 3.1e+17, "600 K": 5.8e+18, "900 K": 2e+19}, "fermi_level_above_the_conduction_band_bottom_eV": {"300 K": [-0.06, 0.0, 0.11, 0.47], "600 K": [-0.09, -0.05, 0.09, 0.46], "900 K": [-0.09, -0.07, 0.06, 0.44]}, "conductivity_mass_in_electron_masses": {"300 K": [0.21, 0.21, 0.22, 0.27], "600 K": [0.22, 0.22, 0.22, 0.28], "900 K": [0.23, 0.23, 0.23, 0.29]}, "seebeck_mass_in_electron_masses": {"300 K": [0.65, 0.65, 0.65, 0.9], "600 K": [0.65, 0.65, 0.66, 0.9], "900 K": [0.67, 0.68, 0.69, 0.91]}, "highest_power_factor_over_relaxation_time_1e10_W_per_m_K2_s": {"300 K": 10, "600 K": 29, "900 K": 61}, "doping_at_that_power_factor_per_cm3": {"300 K": 4e+19, "600 K": 1e+21, "900 K": 1e+21}, "seebeck_coefficient_at_that_power_factor_microvolt_per_K": {"300 K": -133, "600 K": -54, "900 K": -79}, "with_a_coefficient_of_at_least_100_microvolt_per_K": {"highest_power_factor_over_relaxation_time_1e10_W_per_m_K2_s": {"600 K": 28, "900 K": 57}, "doping_at_that_power_factor_per_cm3": {"600 K": 1e+20, "900 K": 5e+20}, "seebeck_coefficient_at_that_power_factor_microvolt_per_K": {"600 K": -127, "900 K": -100}}, "gap_of_these_bands_eV": 0.2}, "ground_state": {"method": "r²SCAN+rVV10", "program": "dft", "energy_above_hull_meV_per_atom": 97, "magnetic_order": "none"}, "notes_on_the_results": {"notes": ["The bands are r²SCAN's, corrected by a fit to HSE06's own levels at 60 k-points. Near the edges the fit misses a point that is left out of it by about 1 meV, on average.", "The bands have a gap of 0.20 eV, against a gap of 0.10 eV in r²SCAN with spin–orbit coupling.", "Within 0.3 eV of their bottom, the conduction bands have minima at M (3 valleys). Valleys with a barrier of under 15 meV between them count as one.", "The undoped crystal's own electrons and holes change the coefficient by 10 μV/K or more up to 10¹⁸ per cm³ at 300 K, up to 10¹⁹ at 600 K and up to 10²⁰ at 900 K, and the second set's often at heavier doping and lower temperature too. Those values hang on the gap, and on giving electrons and holes the same relaxation time.", "The highest power factor is sought among the dopings of 10¹⁷ to 10²¹ per cm³ that give the coefficient the carriers' own sign, and leave the Fermi level within 0.5 eV of the gap. At 600 and 900 K it is still rising at one of those limits. At 600 and 900 K its coefficient is under 100 μV/K in size, so the carriers' own conduction of heat would leave a poor thermoelectric.", "The remaining notes are on the crystal's structure and ground state.", "Another structure of this formula, one from Alexandria in space group P2_1/m, lies 25 meV per atom below the crystal.", "In r²SCAN+rVV10, a gap as narrow as this crystal's is often half the real one, or less."]}, "run_times": {"this_property": ["r²SCAN single point, 2 runs (3 atoms): 7 s (196 k-points) and 9 s (500 k-points) on 4 vCPUs (AMD EPYC).", "r²SCAN single point with band energies, 4 runs (3 atoms, 375 k-points): from 8 s (bands at 23 k-points) to 18 s (bands at 208 k-points) on 4 vCPUs (AMD EPYC), summing to 43 s.", "r²SCAN+SOC single point with band energies, 4 runs (3 atoms, 243 k-points): from 11 s (bands at 11 k-points) to 23 s (bands at 53 k-points) on 4 vCPUs (AMD EPYC), summing to 70 s.", "r²SCAN+SOC single point with band energies, 3 runs (3 atoms, 243 k-points): from 10 s (bands at 158 k-points) to 13 s (bands at 191 k-points) on 16 vCPUs (AMD EPYC), summing to 34 s.", "Gaussian-process model of a hybrid's correction to the bands, 3 runs: 1 to 2 s each on 4 vCPUs (AMD EPYC), summing to 4 s.", "HSE06+SOC single point with band energies, 2 runs (3 atoms, 108 k-points, light settings): 62 s (bands at 19 k-points) and 68 s (bands at 24 k-points) on 16 vCPUs (AMD EPYC).", "BoltzTraP2, band interpolation and Boltzmann transport (3 atoms, 6 bands, 558 irreducible k-points): 55 s on 4 vCPUs (AMD EPYC).", "BoltzTraP2, band interpolation and search for valleys (3 atoms, 6 bands, 558 irreducible k-points): 45 s on 4 vCPUs (AMD EPYC).", "Together these used 59 vCPU-minutes."]}}